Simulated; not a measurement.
{"step": "Ti(C6H6)2* → Ti(cyclo[CCHCHCHCHCH])(C6H6)* + H*", "covered_by": "CH3*, 14 in the cell, or 7.7 a nm²", "abbreviations": {"C6H6": "benzene, C6H6"}, "face": "C54-TiSi₂(111)", "about": "Part of a network of reactions for the thermal atomic layer deposition of TiSi2 on itself. The slab was cut from the crystal at rev-vdW-DF2's lattice (a = 4.805, b = 8.267, c = 8.541 Å), and is 6.9 Å thick, with its lowest 42% of atoms held and Si outermost. In rev-vdW-DF2 it had the lowest surface energy of 26 endings of 9 low-index faces that aren't polar, each in its smallest cell, at chemical potentials midway between those of the film's equilibria with its two neighbouring solids. In rev-vdW-DF2's tests of this slab with Cl, CO and an adatom, a finer k-mesh than the energies' moved an energy of adsorption by up to 0.01 eV (1.1%), a wider cell (where the site was the same) by 0.006 eV (0.5%), and more held layers by 0.04 eV (3.5%), where the percentages are of those energies' mean size. The film is taken to be this form of the crystal, though it may grow in another, or be amorphous.", "method": "Plane-wave PAW DFT in our DFT code. rev-vdW-DF2 made the structures and vibrations, from starts that learned potentials proposed, and r²SCAN+rVV10, optB88-vdW and RPBE are single points on those structures. optB88-vdW is close kin to rev-vdW-DF2, so their agreement shows little. RPBE has no dispersion, so it binds large fragments too weakly, to the slab and to each other. A star marks what is adsorbed. Energies are electronic, with no zero-point energy unless they say so. PET-MAD ran with D3 dispersion. The slab is Ti32Si64, with its lowest 40 atoms held, in a cell of 1.82 nm² by 27.5 Å, with a dipole correction. Its k-mesh is 2×2 shifted for structures and 2×2 shifted for energies, which are extrapolated from a Gaussian smearing of 0.2 eV. Each energy had a search for lower electronic states. rev-vdW-DF2's also tested for a magnet, and the other methods have spin only where it found one. In a bond or a structure the slab's atoms are marked (s) and the layer's (l), and z is from the slab's highest atom under the layer alone. Atoms count as bonded within 1.22 times the sum of their covalent radii plus 0.1 Å, and hollows of different stacking aren't told apart. Wavenumbers are with the slab held still, so by the reduced mass the stretch of a bond to one of its atoms is too low, by up to about half where that atom is much the lighter. The layer is held still too, so the stretch of a heavy atom's bond to one of its light atoms can be several times too low. The layer's copies are spectators, and whatever the equation names is added to them. Every structure has that same count, which stay whole on the slab but are arranged anew, and its energy is taken against the layer alone, as its own search arranged it, which needn't be the lowest way. What is added can squeeze the spectators into the rest of a small cell, which can cost more than on a wide face at this coverage. Only a metal atom that is added, bare or in a complex, may bond to spectators, and not if one of its ligands is their like. Any other bond to one counts as another species, and so as another step. Whether such a layer would form, or last at a process's temperature, isn't tested here. Each reactant and product is at its lowest found, in a cell of its own with the whole layer. But Ti(C6H6)2* was sought by landing the free molecule, so a lower form may lie behind a barrier. A path may pass through such a form, and the values still count from the given one.", "the_layer_alone_in_rev-vdW-DF2": {"copies_by_their_bonds": {"C to 1 Si": 12, "C to 1 Si; H to 1 Ti": 2}, "it_rebuilds_the_face": "It moves atoms of the slab by up to about 0.9 Å."}, "search": "The learned potential PET-MAD began 18 scans and 40 guesses with the bonds half made, tried tops in 112 further arrangements of the spectators, and refined the lowest. DFT tried 3 of its lowest paths, and a lower one may exist. Moves between sites, of the spectators too, are taken to be faster than the step.", "known_errors": ["Against 15 barriers of small molecules on Ru, Rh, Ir and NiAl, derived from measurements (three are those of functionals that match molecular beams, one of them RPBE), the mean absolute error was 0.41 eV (46% of the mean size) in rev-vdW-DF2, 0.50 (55%) in r²SCAN+rVV10, 0.35 (39%) in optB88-vdW and 0.16 (18%) in RPBE. On average rev-vdW-DF2 put the 7 from the gas 0.56 eV (77%) too low, the 5 splittings on the surface 0.29 eV (31%) too low and the 3 recombinations 0.28 eV (22%) too high. In rev-vdW-DF2, 29 differences between them of over 0.2 eV (0.87 on average) were 58% off, and 86% had the right sign. So rev-vdW-DF2 missed our pass mark (0.2 eV and 25%, with differences under 50% off and 85% right in sign). RPBE met it. Trends between faces are barely tested. No measured case had a halogen, a precursor or a large ligand, or was on Mo or a silicide.", "In all 26 whole reactions that were checked against tabulated enthalpies (of metal halides, carbonyls and RuO₄), all four methods put the way from the gaseous precursor to the film too far uphill, by a mean 1.6 to 1.9 eV a molecule (47% to 57% of the mean size). Their spread doesn't show this error, and how it's shared among the steps is unknown.", "That check is of clean faces. Among spectators only two values were checked, water's binding among O on Ru and CO's barrier to burning among O on Rh (with 0.44 of a layer, against the measured 0.5), and the mean absolute error was 0.18 eV (20% of the mean size) in rev-vdW-DF2, 0.33 (37%) in r²SCAN+rVV10, 0.18 (21%) in optB88-vdW and 0.27 (30%) in RPBE. These are too few for a pass.", "A lower arrangement may exist. A fragment that is no step's reactant has seldom had such a start.", "Of 161 random states and tops on covered faces, a search twice as long from another seed found one lower by over 0.1 eV for 29 (18%), by 1.12 eV at most, and only a higher one for 25. It found one for 1 of the 2 that had none.", "In 14 random cases with no spin in the narrower cells, VASP's r²SCAN+rVV10 gave the saddles' heights over their two ends within 0.008 eV of this program's on average (1.0% of their mean size), and 0.04 eV at worst."], "outcome": "The top is a saddle that was converged on DFT's forces, with a negative curvature along its mode. DFT relaxations from its two sides gave the structures before and after it. Those could stop at 0.05 eV/Å, so either may be a shelf and no true minimum.", "top_above_the_reactants_eV": {"covered": {"rev-vdW-DF2": 2.31, "r²SCAN+rVV10": 2.39, "optB88-vdW": 2.42, "RPBE": 4.13, "range": "1.82 eV, 65% of their mean size (0.11 eV without RPBE)"}, "clean": {"rev-vdW-DF2": 0.58, "r²SCAN+rVV10": 0.61, "optB88-vdW": 0.7, "RPBE": 0.75}}, "top_above_the_free_molecule_eV": {"covered": {"rev-vdW-DF2": 1.78, "r²SCAN+rVV10": 1.79, "optB88-vdW": 1.68, "RPBE": 4.68, "range": "3.00 eV, 121% of their mean size (0.11 eV without RPBE)", "signs": "agree"}, "clean": {"rev-vdW-DF2": -0.48, "r²SCAN+rVV10": -0.55, "optB88-vdW": -0.46, "RPBE": 0.99}}, "rise_of_the_top_from_the_clean_face_eV": {"rev-vdW-DF2": 2.26, "r²SCAN+rVV10": 2.34, "optB88-vdW": 2.14, "RPBE": 3.69, "range": "1.55 eV, 59% of their mean size (0.20 eV without RPBE)", "signs": "agree"}, "rates": {"about": "By transition-state theory, at kT/h over the highest in free energy of the top and the two sides, with no tunnelling, diffusion or count of equivalent paths. Where two fragments meet, a constant is per site, and is to be multiplied by both coverages. The adsorbate's atoms vibrate harmonically on a rigid slab, with imaginary modes and those under 50 cm⁻¹ raised to that, which understates the entropy of what is loosely bound. They leave out the layer's own vibrations and the entropy of its arrangements. The products apart have no energy here, so no rise to them is counted.", "°C": [200, 300, 400], "forward": {"rev-vdW-DF2_zero_point_change_to_the_top_eV": -0.14, "rev-vdW-DF2_prefactor_over_the_top_at_300_°C_per_s": "1.1e+11", "log10_rate_constant_per_s": {"rev-vdW-DF2": [-12.1, -8.0, -5.1], "r²SCAN+rVV10": [-12.9, -8.7, -5.8], "optB88-vdW": [-13.3, -9.0, -6.0], "RPBE": [-31.5, -24.1, -18.8], "range": [19.4, 16.1, 13.7], "range_without_RPBE": [1.2, 1.0, 0.9]}}, "from_the_gas": {"about": "Of an ideal gas that is trapped at every collision, and then either leaves or takes this step, on 15 sites a nm². It assumes a free way to where the path begins, which may be a ready hole in the layer, so the real chance may be orders of magnitude lower.", "collisions_per_site_and_s_at_10_Pa": [5700.0, 5100.0, 4700.0], "log10_chance_per_collision_if_the_way_in_is_free": {"rev-vdW-DF2": [-23.8, -20.5, -18.2], "r²SCAN+rVV10": [-23.9, -20.6, -18.2], "optB88-vdW": [-22.7, -19.6, -17.4], "RPBE": [-54.7, -46.0, -39.9], "range": [32.0, 26.4, 22.5], "range_without_RPBE": [1.2, 1.0, 0.8]}}}, "in_rev-vdW-DF2": {"apart": {"Ti(C6H6)2*": "it lies clear of the slab"}, "along_the_path": {"before": {"eV_against_the_top_on_the_structures_mesh": -1.84, "parting_C8–H9_Å": 1.09, "bonded": "it lies clear of the slab"}, "top": {"eV_against_the_top_on_the_structures_mesh": 0.0, "parting_C8–H9_Å": 1.66, "bonded": "C to 1 Si; H to 1 Ti"}, "after": {"eV_against_the_top_on_the_structures_mesh": -0.26, "parting_C8–H9_Å": 2.39, "bonded": "C to 1 Si and 1 Ti; H to 1 Ti"}}, "at_the_top": {"bonds_to_the_slab_Å": {"C8–Si(s)": [2.06], "H9–Ti(s)": [1.99]}, "own_bonds_Å": {"Ti1–C2": 2.27, "Ti1–C4": 2.25, "C2–C4": 1.42, "Ti1–C6": 2.21, "C4–C6": 1.41, "Ti1–C8": 2.33, "C6–C8": 1.45, "Ti1–C10": 2.26, "C8–C10": 1.44, "Ti1–C12": 2.24, "C2–C12": 1.42, "C10–C12": 1.42, "Ti1–C14": 2.32, "Ti1–C16": 2.32, "C14–C16": 1.41, "Ti1–C18": 2.32, "C16–C18": 1.41, "Ti1–C20": 2.29, "C18–C20": 1.43, "Ti1–C22": 2.35, "C20–C22": 1.42, "Ti1–C24": 2.34, "C14–C24": 1.42, "C22–C24": 1.41}, "bader_charge_e": -0.5, "bader_charges_e": {"Ti1": 1.42, "C2": -0.13, "C4": -0.13, "C6": -0.17, "C8": -0.58, "C10": -0.18, "C12": -0.15, "C14": -0.15, "C16": -0.12, "C18": -0.11, "C20": -0.13, "C22": -0.12, "C24": -0.14}, "work_function_eV": {"the_layer_alone": 3.83, "with_it": 3.29}, "wavenumbers_cm-1": "711i 59 68 82 97 104 109 138 190 220 257 296 313 368 392 399 408 427 446 498 517 577 591 599 602 614 623 709 731 775 777 800 811 842 843 870 881 902 918 960 975 985 989 1005 1008 1015 1016 1110 1118 1123 1131 1143 1232 1315 1319 1370 1375 1382 1421 1422 1428 1435 1476 1489 3082 3093 3101 3108 3113 3119 3124 3125 3133 3143 3176", "to_the_nearest_spectators_Å": ["H11–H(l) 1.81", "H25–H(l) 1.87", "H7–H(l) 1.89"], "structure_Å": "Ti1 0.00 0.00 2.86; C2 0.57 -2.05 3.65; H3 0.57 -2.40 4.68; C4 1.72 -1.42 3.11; H5 2.61 -1.29 3.74; C6 1.71 -0.91 1.80; H7 2.58 -0.40 1.41; C8 0.58 -1.14 0.91; H9 0.12 0.45 0.74; C10 -0.59 -1.71 1.52; H11 -1.47 -1.83 0.89; C12 -0.61 -2.15 2.86; H13 -1.51 -2.60 3.28; C14 0.41 2.20 3.50; H15 0.99 2.94 2.96; C16 1.04 1.35 4.44; H17 2.11 1.44 4.63; C18 0.28 0.38 5.13; H19 0.76 -0.28 5.85; C20 -1.11 0.22 4.86; H21 -1.68 -0.56 5.37; C22 -1.76 1.10 3.95; H23 -2.82 1.01 3.76; C24 -0.99 2.08 3.29; H25 -1.48 2.72 2.55; Si(s) 0.97 -1.94 -0.95; Ti(s) 0.19 0.44 -1.25; H(l) -2.95 -2.71 1.42; H(l) -0.33 3.48 1.30; H(l) 3.71 -1.58 0.47"}}, "notes": ["Ti(C6H6)2* is bound differently on the clean face (Ti to 1 Si), so the two faces' values are of unlike states.", "The two faces' tops are bound in unlike ways, so their difference includes a change of path.", "In RPBE the reactant lies above the free molecule at this structure, so barriers and rates from that state mean little there."], "notes_on_the_results": {"doubts": ["Ti(C6H6)2*, with the layer, moves an atom of the slab by about 0.89 Å, so it doesn't simply lie on the face as that was cut.", "The top, with the layer, moves an atom of the slab by about 1.01 Å, so it doesn't simply lie on the face as that was cut."]}, "run_times": ["a search for a fragment's layers with the learned potential PET-MAD (224 atoms): 9,991 s on 16 vCPUs (Intel Xeon).", "anneals by molecular dynamics, and relaxations with a learned potential, and not DFT (152 atoms): 114 s on one shared H100.", "relaxations with a learned potential, and not DFT (152 atoms): 2 s on one shared H100.", "rev-vdW-DF2 relaxation of a slab in our DFT code, 5 runs (152 atoms): 168 to 796 s each on 16 vCPUs (AMD EPYC, Intel Xeon).", "rev-vdW-DF2 single point on a slab in our DFT code, with a search for lower electronic states, 4 runs (152 to 177 atoms): 94 to 401 s each on 16 vCPUs (AMD EPYC, Intel Xeon).", "a search for a fragment's poses with the learned potential PET-MAD (121 atoms): 1,454 s on 16 vCPUs (AMD EPYC).", "a search for a step's saddles with the learned potential PET-MAD, 2 runs (121 to 177 atoms): 2,337 to 3,764 s each on 16 vCPUs (AMD EPYC, Intel Xeon).", "a search for a fragment's poses among spectators with the learned potential PET-MAD (177 atoms): 1,751 s on 16 vCPUs (AMD EPYC).", "rev-vdW-DF2 search for a saddle and its ends in our DFT code, with the learned potential PET-MAD choosing the steps (177 atoms): 9,665 s on 16 vCPUs (Intel Xeon).", "r²SCAN+rVV10 single point on a slab in our DFT code, with a search for lower electronic states, 2 runs (152 to 177 atoms): 127 to 314 s each on 16 vCPUs (AMD EPYC, Intel Xeon).", "optB88-vdW single point on a slab in our DFT code, with a search for lower electronic states, 2 runs (152 to 177 atoms): 49 to 63 s each on 16 vCPUs (AMD EPYC).", "RPBE single point on a slab in our DFT code, with a search for lower electronic states, 2 runs (152 to 177 atoms): 47 to 149 s each on 16 vCPUs (Intel Xeon).", "rev-vdW-DF2 force constants of an adsorbate by finite differences in our DFT code, 5 runs (177 atoms): 1,044 to 2,782 s each on 16 vCPUs (Intel Xeon)."]}